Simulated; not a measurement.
{"step": "N2H4* → 2 NH2*", "covered_by": "(MeCp)*, 3 in the cell, or 1.6 a nm²", "abbreviations": {"MeCp": "methylcyclopentadienyl, C6H7"}, "face": "Ir(211)", "about": "Part of a network of reactions for the thermal atomic layer deposition of Ir on itself. The slab was cut from the crystal at rev-vdW-DF2's lattice (a = 3.859 Å), and is 8.5 Å thick, with its lowest 50% of atoms held. It has (111) terraces three atoms wide, between (100) steps. In rev-vdW-DF2's tests of this slab with Cl, CO and an adatom, a finer k-mesh than the energies' moved an energy of adsorption by up to 0.008 eV (0.4%), a wider cell (where the site was the same) by 0.009 eV (0.5%), and more held layers by 0.02 eV (1.2%), where the percentages are of those energies' mean size.", "method": "Plane-wave PAW DFT in our DFT code. rev-vdW-DF2 made the structures and vibrations, from starts that learned potentials proposed, and r²SCAN+rVV10, optB88-vdW and RPBE are single points on those structures. optB88-vdW is close kin to rev-vdW-DF2, so their agreement shows little. RPBE has no dispersion, so it binds large fragments too weakly, to the slab and to each other. A star marks what is adsorbed. Energies are electronic, with no zero-point energy unless they say so. PET-MAD ran with D3 dispersion. The slab is Ir120, with its lowest 60 atoms held, in a cell of 1.82 nm² by 25 Å, with a dipole correction. Its k-mesh is 2×2 shifted for structures and 2×2 shifted for energies, which are extrapolated from a Gaussian smearing of 0.2 eV. Each energy had a search for lower electronic states. rev-vdW-DF2's also tested for a magnet, and the other methods have spin only where it found one. In a bond or a structure the slab's atoms are marked (s) and the layer's (l), and z is from the slab's highest atom under the layer alone. Atoms count as bonded within 1.22 times the sum of their covalent radii plus 0.1 Å, and hollows of different stacking aren't told apart. Wavenumbers are with the slab held still, so by the reduced mass the stretch of a bond to one of its atoms is too low, by up to about half where that atom is much the lighter. The layer is held still too, so the stretch of a heavy atom's bond to one of its light atoms can be several times too low. The layer's copies are spectators, and whatever the equation names is added to them. Every structure has that same count, which stay whole on the slab but are arranged anew, and its energy is taken against the layer alone, as its own search arranged it, which needn't be the lowest way. What is added can squeeze the spectators into the rest of a small cell, which can cost more than on a wide face at this coverage. Only a metal atom that is added, bare or in a complex, may bond to spectators, and not if one of its ligands is their like. Any other bond to one counts as another species, and so as another step. Whether such a layer would form, or last at a process's temperature, isn't tested here. Each reactant and product is at its lowest found, in a cell of its own with the whole layer.", "the_layer_alone_in_rev-vdW-DF2": {"copies_by_their_bonds": {"C to 1 Ir (×5)": 2, "C to 1 Ir (×4)": 1}}, "search": "The learned potential PET-MAD began 18 scans and 40 guesses with the bonds half made, tried tops in 64 further arrangements of the spectators, and refined the lowest. DFT tried 3 of its lowest paths, and a lower one may exist. Moves between sites, of the spectators too, are taken to be faster than the step.", "known_errors": ["Against 15 barriers of small molecules on Ru, Rh, Ir and NiAl, derived from measurements (three are those of functionals that match molecular beams, one of them RPBE), the mean absolute error was 0.41 eV (46% of the mean size) in rev-vdW-DF2, 0.50 (55%) in r²SCAN+rVV10, 0.35 (39%) in optB88-vdW and 0.16 (18%) in RPBE. On average rev-vdW-DF2 put the 7 from the gas 0.56 eV (77%) too low, the 5 splittings on the surface 0.29 eV (31%) too low and the 3 recombinations 0.28 eV (22%) too high. In rev-vdW-DF2, 29 differences between them of over 0.2 eV (0.87 on average) were 58% off, and 86% had the right sign. So rev-vdW-DF2 missed our pass mark (0.2 eV and 25%, with differences under 50% off and 85% right in sign). RPBE met it. Trends between faces are barely tested. No measured case had a halogen, a precursor or a large ligand, or was on Mo or a silicide.", "That check is of clean faces. Among spectators only two values were checked, water's binding among O on Ru and CO's barrier to burning among O on Rh (with 0.44 of a layer, against the measured 0.5), and the mean absolute error was 0.18 eV (20% of the mean size) in rev-vdW-DF2, 0.33 (37%) in r²SCAN+rVV10, 0.18 (21%) in optB88-vdW and 0.27 (30%) in RPBE. These are too few for a pass.", "A lower arrangement may exist. A fragment that is no step's reactant has seldom had such a start.", "Of 161 random states and tops on covered faces, a search twice as long from another seed found one lower by over 0.1 eV for 29 (18%), by 1.12 eV at most, and only a higher one for 25. It found one for 1 of the 2 that had none.", "In 14 random cases with no spin in the narrower cells, VASP's r²SCAN+rVV10 gave the saddles' heights over their two ends within 0.008 eV of this program's on average (1.0% of their mean size), and 0.04 eV at worst."], "outcome": "The top is a saddle that was converged on DFT's forces, with a negative curvature along its mode. DFT relaxations from its two sides gave the structures before and after it. Those could stop at 0.05 eV/Å, so either may be a shelf and no true minimum.", "top_above_the_reactants_eV": {"covered": {"rev-vdW-DF2": 0.2, "r²SCAN+rVV10": 0.26, "optB88-vdW": 0.15, "RPBE": 0.1, "range": "0.16 eV, 90% of their mean size (0.11 eV without RPBE)"}, "clean": {"rev-vdW-DF2": 0.19, "r²SCAN+rVV10": 0.28, "optB88-vdW": 0.16, "RPBE": 0.14}}, "top_above_the_free_molecule_eV": {"covered": {"rev-vdW-DF2": -1.46, "r²SCAN+rVV10": -1.63, "optB88-vdW": -1.44, "RPBE": -0.62, "range": "1.01 eV, 78% of their mean size (0.19 eV without RPBE)", "signs": "agree"}, "clean": {"rev-vdW-DF2": -1.89, "r²SCAN+rVV10": -2.06, "optB88-vdW": -1.86, "RPBE": -1.09}}, "top_above_the_products_eV": {"covered": {"rev-vdW-DF2": 2.68, "r²SCAN+rVV10": 2.9, "optB88-vdW": 2.66, "RPBE": 2.64, "range": "0.26 eV, 10% of their mean size (0.24 eV without RPBE)"}, "clean": {"rev-vdW-DF2": 2.61, "r²SCAN+rVV10": 2.84, "optB88-vdW": 2.6, "RPBE": 2.59}}, "reaction_energy_eV": {"covered": {"rev-vdW-DF2": -2.48, "r²SCAN+rVV10": -2.64, "optB88-vdW": -2.51, "RPBE": -2.53, "range": "0.16 eV, 6% of their mean size (0.16 eV without RPBE)", "signs": "agree"}, "clean": {"rev-vdW-DF2": -2.42, "r²SCAN+rVV10": -2.56, "optB88-vdW": -2.44, "RPBE": -2.45}}, "rise_of_the_top_from_the_clean_face_eV": {"rev-vdW-DF2": 0.43, "r²SCAN+rVV10": 0.44, "optB88-vdW": 0.42, "RPBE": 0.47, "range": "0.05 eV, 11% of their mean size (0.02 eV without RPBE)", "signs": "agree"}, "rates": {"about": "By transition-state theory, at kT/h over the highest in free energy of the top and the two sides, with no tunnelling, diffusion or count of equivalent paths. Where two fragments meet, a constant is per site, and is to be multiplied by both coverages. The adsorbate's atoms vibrate harmonically on a rigid slab, with imaginary modes and those under 50 cm⁻¹ raised to that, which understates the entropy of what is loosely bound. They leave out the layer's own vibrations and the entropy of its arrangements.", "°C": [200, 300, 400], "forward": {"rev-vdW-DF2_zero_point_change_to_the_top_eV": -0.08, "rev-vdW-DF2_prefactor_over_the_top_at_300_°C_per_s": "1.6e+13", "log10_rate_constant_per_s": {"rev-vdW-DF2": [11.9, 12.2, 12.4], "r²SCAN+rVV10": [11.2, 11.6, 11.9], "optB88-vdW": [12.4, 12.6, 12.7], "RPBE": [12.9, 13.0, 13.1], "range": [1.7, 1.4, 1.2], "range_without_RPBE": [1.2, 1.0, 0.8]}}, "backward": {"rev-vdW-DF2_zero_point_change_to_the_top_eV": -0.02, "rev-vdW-DF2_prefactor_over_the_top_at_300_°C_per_s": "1.5e+13", "log10_rate_constant_per_s": {"rev-vdW-DF2": [-15.1, -10.2, -6.7], "r²SCAN+rVV10": [-17.5, -12.1, -8.3], "optB88-vdW": [-15.0, -10.0, -6.6], "RPBE": [-14.7, -9.8, -6.4], "range": [2.8, 2.3, 1.9], "range_without_RPBE": [2.5, 2.1, 1.7]}}, "from_the_gas": {"about": "Of an ideal gas that is trapped at every collision, and then either leaves or takes this step, on 15 sites a nm². It assumes a free way to where the path begins, which may be a ready hole in the layer, so the real chance may be orders of magnitude lower.", "collisions_per_site_and_s_at_10_Pa": [14000.0, 13000.0, 12000.0], "log10_chance_per_collision_if_the_way_in_is_free": {"rev-vdW-DF2": [0.0, 0.0, 0.0], "r²SCAN+rVV10": [0.0, 0.0, 0.0], "optB88-vdW": [0.0, 0.0, 0.0], "RPBE": [0.0, 0.0, 0.0], "range": [0.0, 0.0, 0.0], "range_without_RPBE": [0.0, 0.0, 0.0]}}}, "in_rev-vdW-DF2": {"apart": {"N2H4*": "N to 1 Ir (×2)", "NH2*": "N to 2 Ir"}, "along_the_path": {"before": {"eV_against_the_top_on_the_structures_mesh": -0.19, "parting_N1–N4_Å": 1.47, "bonded": "N to 1 Ir (×2)"}, "top": {"eV_against_the_top_on_the_structures_mesh": 0.0, "parting_N1–N4_Å": 1.75, "bonded": "N to 1 Ir (×2)"}, "after": {"eV_against_the_top_on_the_structures_mesh": -1.9, "parting_N1–N4_Å": 4.07, "bonded": "N to 1 Ir; N to 2 Ir"}}, "at_the_top": {"bonds_to_the_slab_Å": {"N1–Ir(s)": [2.04], "N4–Ir(s)": [2.05]}, "own_bonds_Å": {"N1–H2": 1.03, "N1–H3": 1.03, "N1–N4": 1.75, "N4–H5": 1.03, "N4–H6": 1.03}, "bader_charge_e": 0.06, "bader_charges_e": {"N1": -0.73, "H2": 0.36, "H3": 0.39, "N4": -0.73, "H5": 0.38, "H6": 0.38}, "work_function_eV": {"the_layer_alone": 4.12, "with_it": 3.56}, "wavenumbers_cm-1": "454i 30 94 218 435 438 570 610 872 947 955 1030 1450 1479 3262 3290 3363 3397", "to_the_nearest_spectators_Å": ["H2–H(l) 2.87", "H5–H(l) 2.88", "H6–H(l) 4.33"], "structure_Å": "N1 0.00 0.00 1.81; H2 -0.28 -0.49 2.66; H3 1.02 0.17 1.83; N4 -0.63 1.63 1.90; H5 -1.41 1.55 2.56; H6 0.11 2.21 2.32; Ir(s) -0.55 -0.68 -0.04; Ir(s) -1.11 2.03 -0.05; H(l) -1.70 -2.93 2.12; H(l) -4.22 0.93 2.71; H(l) 3.52 4.87 2.11"}}, "notes": ["Some of the clean face's values are from a cell of another width."], "doubts": ["The barrier to getting through the layer from the gas has no estimate here, and may be what limits this step."], "run_times": ["a search for a fragment's layers with the learned potential PET-MAD (224 atoms): 5,634 s on 16 vCPUs (AMD EPYC).", "anneals by molecular dynamics, and relaxations with a learned potential, and not DFT (159 atoms): 67 s on one shared H100.", "relaxations with a learned potential, and not DFT (159 atoms): 1 s on one shared H100.", "rev-vdW-DF2 relaxation of a slab in our DFT code, 4 runs (159 atoms): 487 to 920 s each on 16 vCPUs (AMD EPYC).", "rev-vdW-DF2 single point on a slab in our DFT code, with a search for lower electronic states, 4 runs (159 to 165 atoms): 77 to 669 s each on 16 vCPUs (AMD EPYC, Intel Xeon).", "a search for a fragment's poses with the learned potential PET-MAD (126 atoms): 364 s on 16 vCPUs (AMD EPYC).", "a search for a step's saddles with the learned potential PET-MAD, 2 runs (126 to 165 atoms): 2,446 to 3,354 s each on 16 vCPUs (Intel Xeon).", "a search for a fragment's poses among spectators with the learned potential PET-MAD (165 atoms): 655 s on 16 vCPUs (AMD EPYC).", "rev-vdW-DF2 search for a saddle and its ends in our DFT code, with the learned potential PET-MAD choosing the steps (165 atoms): 3,475 s on 16 vCPUs (AMD EPYC).", "r²SCAN+rVV10 single point on a slab in our DFT code, with a search for lower electronic states, 2 runs (159 to 165 atoms): 339 to 977 s each on 16 vCPUs (AMD EPYC, Intel Xeon).", "optB88-vdW single point on a slab in our DFT code, with a search for lower electronic states, 2 runs (159 to 165 atoms): 101 to 210 s each on 16 vCPUs (AMD EPYC, Intel Xeon).", "RPBE single point on a slab in our DFT code, with a search for lower electronic states, 2 runs (159 to 165 atoms): 76 to 82 s each on 16 vCPUs (AMD EPYC).", "rev-vdW-DF2 force constants of an adsorbate by finite differences in our DFT code (165 atoms): 3,088 s on 16 vCPUs (Intel Xeon)."]}